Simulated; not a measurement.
{"formula": "TlAgHfSeS2", "space_group": "P2_1/m", "property": "orbital make-up of the electronic states", "method": {"name": "r²SCAN, with Löwdin's projections of the states", "program": "our DFT code", "known_error": "In our tests on 61 crystals, our DFT code and VASP agreed within 0.05 eV on a centre and 1 point on a share nine times in ten, but another choice of orbitals often changes a share by 10 to 60% of itself, and typically moves a centre by 0.1 eV, or by 0.3 for an early metal's d and 0.7 for a metal's p."}, "notes": ["Our DFT code projects the states on free atoms' orbitals, made orthogonal by Löwdin's method, and our own script averages over energy, so counts and shares are approximate.", "A shell's centre is the mean energy of the middle 80% of its filled states, over all its element's atoms, and its marks are the means around their 10% and 90% points. Its count includes its share of the bonds, so a formally empty shell has one too.", "Energies are from the valence-band top, and states are counted down to −12 eV, or −17 for Tl 6s, Tl 6p, Hf 5d, Se 4p and S 3p. A shell may have gaps between its marks, so its centre is a mean and needn't be a level. Weight in a distant band can pull a mark far out, and the centre too.", "The shares of the highest filled and the lowest empty state are means over any states that are degenerate with them. Those within 0.3 eV can differ, since a flatter band nearby can outweigh that state.", "The rest of the states lies in shells that aren't named, such as most elements' outer s, or in no orbital, as between the atoms. Most metals' empty p shells aren't projected on, so their neighbours' counts and shares take in part of that weight.", "These states are calculated without spin–orbit coupling, which would split Hf 5d, Se 4p and Tl 6p.", "The remaining notes are on the crystal's structure and ground state.", "r²SCAN puts Cu's and Ag's filled d levels too high, so such a compound's gap is typically 0.6 to 1.1 eV too narrow, and can close."], "structure": {"cell": {"a": 8.354, "b": 3.815, "c": 9.564, "beta": 108.35}, "sites": [["Tl", "2e", 0.2647, 0.25, 0.232], ["Ag", "2e", 0.4368, 0.25, 0.8897], ["Hf", "2e", 0.8193, 0.25, 0.3502], ["Se", "2e", 0.7721, 0.25, 0.0632], ["S", "2e", 0.3711, 0.25, 0.6166], ["S", "2e", 0.9613, 0.25, 0.6331]], "relaxed_in": "r²SCAN", "starting_structure": "a calculated one from the Open Quantum Materials Database"}, "values": {"filled_shells": {"Tl 6s": {"electrons_per_atom": 1.9, "centre_eV": -5.04, "lower_mark_eV": -6.6, "upper_mark_eV": -2.1}, "Tl 6p": {"electrons_per_atom": 0.9, "centre_eV": null, "lower_mark_eV": null, "upper_mark_eV": -1.6}, "Ag 4d": {"electrons_per_atom": 9.8, "centre_eV": -4.43, "lower_mark_eV": -5.5, "upper_mark_eV": -2.4}, "Hf 5d": {"electrons_per_atom": 2.6, "centre_eV": null, "lower_mark_eV": null, "upper_mark_eV": -1.8}, "Se 4p": {"electrons_per_atom": 4.7, "centre_eV": -2.65, "lower_mark_eV": -5.4, "upper_mark_eV": -0.8}, "S 3p": {"electrons_per_atom": 4.7, "centre_eV": -3.34, "lower_mark_eV": -5.4, "upper_mark_eV": -1.5}}, "shares_within_0.3_eV_of_the_valence_band_top_percent": {"Se 4p": 72, "Ag 4d": 13, "Hf 5d": 9, "S 3p": 4, "Tl 6p": 1, "the rest": 1}, "shares_within_0.3_eV_of_the_conduction_band_bottom_percent": {"Hf 5d": 72, "S 3p": 11, "Tl 6p": 3, "Se 4p": 2, "Ag 4d": 1, "the rest": 11}, "shares_of_the_highest_filled_state_percent": {"Se 4p": 75, "Ag 4d": 13, "Hf 5d": 8, "S 3p": 3, "Tl 6p": 1, "the rest": 1}, "shares_of_the_lowest_empty_state_percent": {"Hf 5d": 68, "S 3p": 14, "Tl 6p": 2, "Se 4p": 2, "Ag 4d": 1, "the rest": 13}}, "ground_state": {"method": "r²SCAN", "program": "our DFT code", "energy_above_hull_meV_per_atom": 14, "magnetic_order": "none"}, "notes_on_the_results": {"notes": ["Part of Tl 6p lies far down, among the s bands, which pull its lower mark down to −13.2 eV, and can pull its centre too, which comes out at −5.23 eV, so neither is given as a value.", "Part of Hf 5d lies far down, among the s bands, which pull its lower mark down to −11.7 eV, and can pull its centre too, which comes out at −4.34 eV, so neither is given as a value."]}, "run_times": {"this_property": ["Our DFT code, r²SCAN single point with density of states (12 atoms, 128 k-points, 630-point k-mesh for the density of states): 60 s on 16 vCPUs (Intel Xeon)."]}}